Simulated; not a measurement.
{"formula": "LiBaPO4", "space_group": "P31c", "property": "large polarons", "method": {"name": "r²SCAN, by Fröhlich's model and Feynman's solution of it, from the band masses, the Born charges and the vibrations at Γ", "program": "dft", "known_error": "In our tests on six simple semiconductors and halides, the electrons' coupling lay within 20% of the value that follows from measurements in five (listed by Devreese, arXiv:cond-mat/0004497) and was half of it in CuCl (whose measured phonon we took from memory), and holes, edges of d or f bands and compounds of Pb, Bi or Po weren't tested."}, "notes": ["Masses are in electron masses, at the polar phonons' energy from each band edge, and α is the Fröhlich coupling. The model leaves out short-range forces, which can trap a carrier whatever its α.", "The remaining notes are on the crystal's structure and ground state.", "The gap in r²SCAN is typically 20 to 30% too narrow, by our tests."], "caution": "Some of these results are doubtful; see the notes after them.", "structure": {"cell": {"a": 5.116, "c": 8.692}, "sites": [["Li", "2b", "1/3", "2/3", 0], ["Ba", "2a", 0, 0, 0.1923], ["P", "2b", "1/3", "2/3", 0.3956], ["O", "2b", "1/3", "2/3", 0.2175], ["O", "6c", 0.0519, 0.3757, 0.4505]], "relaxed_in": "r²SCAN", "starting_structure": "a calculated one from the Open Quantum Materials Database"}, "values": {"electron_frohlich_coupling": 3.6, "electron_polaron_binding_meV": 171, "electron_polaron_mass_m_e": 1.3, "hole_frohlich_coupling": 7.58, "hole_polaron_binding_meV": null, "hole_polaron_mass_m_e": null, "mean_longitudinal_polar_phonon_meV": 45}, "ground_state": {"method": "r²SCAN", "program": "dft", "energy_above_hull_meV_per_atom": 7, "magnetic_order": "none"}, "notes_on_the_results": {"notes": ["ε∞ is 2.70 and ε₀ is 8.54, and 1/ε∞ − 1/ε₀, as a mean over directions, is 0.254. The longitudinal polar modes that screen most lie between 23 and 137 meV. One mean stands for them only roughly.", "Electrons, at Γ: the conductivity mass is 0.57, and α uses ⟨√m⟩² = 0.58. Summed over the polar modes, α is 3.60, and with a mean phonon of 45 meV the length √(ħ/2mω) is 12.1 Å. The polaron is bound by 171 meV, and its mass is 1.3.", "Holes, at Γ: the conductivity mass is 2.4, and α uses ⟨√m⟩² = 2.5, over 2 bands. Summed over the polar modes, α is 7.58, and with a mean phonon of 45 meV the length √(ħ/2mω) is 5.8 Å. The polaron is bound by 406 meV, and its mass is 100. With the band's anisotropy, the coupling is taken to add to the polaron's mass as α = 8.43 would in a round band. The bands' mixing, which is left out, would make the polaron heavier. By direction and band, the masses run from about 1.2 to 6.0 or more, so one mass stands for them only roughly. The polaron's binding and mass count as no value, since so strongly coupled a carrier may well trap itself and hop, which a large polaron's model doesn't describe.", "The remaining notes are on the crystal's structure and ground state.", "The crystal's relaxation began in space group Cc with 14 atoms in the primitive cell, and ended within 0.03 Å of the higher symmetry of space group P31c."]}, "run_times": {"this_property": ["r²SCAN DFPT Γ-point phonons, permittivity and Born charges with their ground state (14 atoms, 48 k-points, further k-points of its own for the field's response): 42 s on 16 vCPUs (AMD EPYC).", "r²SCAN single point with band energies (14 atoms, 48 k-points, bands at 105 k-points): 14 s on 16 vCPUs (AMD EPYC).", "Together these used 15 vCPU-minutes."]}}